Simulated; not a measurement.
{"formula": "BaIr2Zn", "space_group": "R3m", "property": "Bader charges", "method": {"name": "r²SCAN, with Bader's analysis of the density", "program": "our DFT code", "known_error": "In our tests on over 100 crystals, our DFT code's and VASP's mean charges of an element differed by 0.01 e in the median, and by about 0.3 e at most, in perchlorates, where our DFT code's match a calculation with all the electrons."}, "notes": ["A Bader charge is not an oxidation state: in a salt it's usually smaller, and in an alloy it also counts how the atoms share the space.", "Our own script averages the atoms' charges, and gives any maximum of the density on a bond between two like atoms of a non-metal or metalloid to those atoms.", "Electrons between the atoms, as in an electride, count as an atom's unless the density has a maximum there.", "The values leave out spin–orbit coupling.", "The remaining notes are on the crystal's structure and ground state.", "The magnetic orders were compared without spin–orbit coupling, which is strong on Ir, and can change which is lowest."], "caution": "The crystal's structure or ground state is in some doubt; see the notes after the results.", "structure": {"cell": {"a": 4.405, "c": 16.839}, "sites": [["Ba", "3a", 0, 0, 0], ["Ir", "3a", 0, 0, 0.1861], ["Ir", "3a", 0, 0, 0.5129], ["Zn", "3a", 0, 0, 0.8165]], "relaxed_in": "r²SCAN", "starting_structure": "a calculated one from the Alexandria database"}, "values": {"mean_charges_e": {"Ba": 1.31, "Ir": -0.77, "Zn": 0.22}, "mean_basin_volumes_Å3": {"Ba": 28.7, "Ir": 25.0, "Zn": 15.7}}, "ground_state": {"method": "r²SCAN", "program": "our DFT code", "energy_above_hull_meV_per_atom": 28, "magnetic_order": "ferromagnetic", "kind_of_order_is_decided_in_this_method": false}, "notes_on_the_results": {"notes": ["The remaining notes are on the crystal's structure and ground state.", "The magnetic order is undecided, since the lowest states are too close to rank with confidence. DFT often gives a metal weak moments that the real one lacks, so this one's may not be real."]}, "run_times": {"this_property": ["Our DFT code, r²SCAN single point with Bader charges (4 atoms, 2,704 k-points, spin-polarised): 41 s on 16 vCPUs (AMD EPYC)."]}}